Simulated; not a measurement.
{"property": "adsorption energy beyond DFT", "adsorbate": "HNMe2", "adsorbate_name": "dimethylamine", "adsorbate_formula": "C2H7N", "surface": "bare TiN(100)", "series": ["Adsorption of ammonia and the methylamines on bare TiN(100), changing the number of methyl groups", "Adsorption of the secondary amines on bare TiN(100), changing the alkyl groups", "Adsorption of HNMe2 on the bare (100) faces of cubic nitrides and carbides, changing the compound", "Adsorption of HNMe2 on the metals, nitrides and oxides that meet in selective deposition, changing the surface"], "definition": "The energy of the slab with one adsorbate, less those of the relaxed clean slab and the free adsorbate, so that a negative one means binding. It has no zero-point, thermal or spin–orbit term.", "slab": "The slab was cut from the bulk crystal, with 4 atomic layers. The lowest 2 are held at the bulk's places. Its cell has 52 Ti and 52 N, and one adsorbate on one side, which is 0.86 per nm².", "structures": "A value beyond DFT is from single points on r²SCAN+rVV10's lattice and structures, and not at its own minimum. The structure with the adsorbate is the lowest found in which it stays whole, from poses that learned potentials proposed. Its N is bonded to 1 Ti of the surface.", "methods": {"RPA": "Exact exchange and the RPA's correlation on PBEsol's orbitals, with PAW, cutoffs of 570 eV for the orbitals and 200 eV for the response, and the DFT code's own corrections for that cutoff and for the mesh. It takes the whole slab, without spin, in a cell 24 Å high, with a shifted 2×2 mesh, and the free adsorbate in a box. The slab has Fermi–Dirac smearing of 0.1 eV.", "the functionals": "Plane-wave PAW DFT, with a dipole correction and Gaussian smearing of 0.2 eV, extrapolated to none. r²SCAN+rVV10 relaxed the slabs at a cutoff of 570 eV with a shifted 2×2 mesh, and their energies are single points with a Γ-centred 3×3 mesh. rev-vdW-DF2 and vdW-DF2 each relaxed the lowest structure and its references again, with no search of its own (so a looser form may be lower in it) and with the slab scaled to its own lattice, at 510 eV (570 for vdW-DF2). The free adsorbate is in a box, at Γ with 0.01 eV of smearing, relaxed from a conformer that the learned potential OrbMol chose. The DFT code's cutoffs are the middle of a smooth edge, and its single points have its search for lower electronic states. The slab's runs have no spin."}, "known_errors": {"beyond DFT": "This sort of face and adsorbate is unchecked against measurements. In tests of convergence alone, a finer mesh or a higher response cutoff moved the RPA by 0.01 eV (1%) on average.", "the functionals": "Against 5 measured energies of small molecules on RuO₂, IrO₂ and TiN, r²SCAN+rVV10 failed our check. It missed them by 0.47 eV on average (41% of their mean), mostly binding too strongly. The other methods' errors in the energies were 31% in rev-vdW-DF2, 17% in vdW-DF2 and 36% in RPBE. Against the RPA on its own structures, on Cu, Ru, Mo and TiN, r²SCAN+rVV10 bound molecules more strongly by 0.42 eV on average (44%, in 38 cases), and atoms and radicals by 0.45 eV (12%, in 17). rev-vdW-DF2 did so by 21% and 13%. In 70 random cases, two searches that were at least as thorough as this one differed by over 0.05 eV in five (by up to 1.2 eV, or about 50%), and in a sixth only one of them found a minimum with the molecule whole. So a lower structure is missed in a few per cent or more. In 25 cases, 1.3 to 2 times the area moved the energy by 0.02 eV on average (1%), and 0.19 at most. On ten metallic faces two more held layers moved CO's and O's energies by 0.06 eV on average (2%), and by 0.13 at most. "}, "adsorption_energy_eV": {"RPA": -1.0, "r²SCAN+rVV10": -1.15, "rev-vdW-DF2": -1.03, "vdW-DF2": -0.94}, "agreement": "All the methods agree on the sign.", "structure": {"about": "In Å, from the slab's nearest atom, with z along the outward normal.", "cell_ang": [[10.77, 0.0, 0.0], [0.0, 10.77, 0.0], [0.0, 0.0, 27.0]], "adsorbate": ["C 0.72 1.11 2.97", "N -0.10 0.08 2.34", "C 0.04 -1.20 3.04", "H 0.49 2.08 2.51", "H 0.53 1.18 4.05", "H 1.77 0.88 2.81", "H -1.08 0.36 2.40", "H -0.66 -1.93 2.64", "H -0.13 -1.09 4.12", "H 1.05 -1.58 2.88"], "nearest_atoms_of_the_slab": ["Ti 0.00 0.00 0.00", "N -0.43 2.08 0.05", "N -2.09 -0.41 0.06", "N 2.07 0.42 0.05", "N 0.41 -2.08 0.04", "Ti 1.65 2.49 -0.10", "Ti -1.67 -2.49 -0.11", "Ti -2.50 1.67 -0.11", "Ti 2.48 -1.66 -0.10", "N 1.23 4.56 0.06", "Ti -0.84 4.15 -0.10", "N -1.25 -4.55 0.06", "Ti 4.13 0.83 -0.10", "Ti 0.82 -4.14 -0.10"]}, "run_times": ["the RPA on PBEsol's orbitals, in the DFT code, 2 runs (104 to 114 atoms): 251 to 259 s each on one H200.", "the RPA on PBEsol's orbitals, for the free adsorbate, in the DFT code (10 atoms): 26 s on one H100."]}